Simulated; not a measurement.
{"formula": "Sc2S3", "space_group": "C2/m", "property": "point defect", "of": {"defect": "F on S's site", "site": ["S", "4i", 0.2622, 0, 0.7556]}, "method": {"name": "r²SCAN supercell at one k-point, searched from several starting structures in PBEsol, corrected for its size, and set against HSE06's band edges", "program": "VASP 6.6.1, with our DFT code for the band edges and the permittivity, and pydefect 0.10.1 for the correction"}, "notes": ["Charges from +1 to −1 were calculated, in a supercell of 50 atoms whose images lie 10.4 Å apart. There, at one mean-value k-point, away from Γ, VASP relaxed eleven defect structures with PBEsol, and then, with r²SCAN, the best at each charge that the defect held. A relaxation stops, often at its first step in the second functional, once it is predicted to gain under 4 meV more in the first or 8 meV in the second, and that gain is counted. One that runs out of steps may have up to 50 meV left. The size correction (after Kumagai and Oba) uses a static permittivity of 20 to 22 by axis. Of two sites it is on the one that is lowest at a charge of +1, by 0.11 eV in PBEsol. Its other charges were started only there, and on another site its levels may differ.", "Only the nearest neighbours are listed, so longer bonds may be left out.", "The remaining notes are on the crystal's structure and ground state.", "The gap in r²SCAN is typically 20 to 30% too narrow, by our tests."], "caution": "Some of these results are doubtful; see the notes after them.", "values": {"host_band_gap_eV": 1.92, "stable_charges": [1, 0], "transition_levels": [{"charges": "+1/0", "above_valence_band_eV": 1.9, "below_conduction_band_eV": 0.01, "kind": "shallow donor"}], "formation_energy_with_fermi_level_at_valence_band_top_eV": {"+1": -0.91, "0": 0.99}, "formation_energy_with_fermi_level_in_mid_gap_eV": 0.05, "growth_for_these_energies": {"favours_the_defect": "most", "chemical_potentials_from_elements_at_0_K_eV": {"F": -4.78, "S": -1.86}, "in_equilibrium_with": ["solid ScF₃ from the Materials Project", "solid Sc₃S₄ (structure by analogy)"]}}, "structure": {"cell": {"a": 6.404, "b": 11.076, "c": 6.37, "beta": 109.55}, "sites": [["Sc", "2a", 0, 0, 0], ["Sc", "2d", 0, 0.5, 0.5], ["Sc", "4g", 0, 0.3328, 0], ["S", "4i", 0.2622, 0, 0.7556], ["S", "8j", 0.2487, 0.338, 0.7595]], "relaxed_in": "r²SCAN", "starting_structure": "a calculated one from the Materials Project"}, "ground_state": {"method": "r²SCAN", "program": "our DFT code", "energy_above_hull_meV_per_atom": 0, "magnetic_order": "none"}, "notes_on_the_results": {"notes": ["Aligned by the mean electrostatic potential, HSE06's valence-band top lies 0.30 eV below r²SCAN's, and its conduction-band bottom 0.29 eV above r²SCAN's, whose gap is 1.32 eV with the supercell's settings. Unless it is said below, a deep level stays put while those edges move, so its depth changes by that edge's shift.", "The level (+1/0) is shallow: no deeper state of its electron was found by a search that began in PBEsol, and a hydrogen-like model with a calculated band mass of 0.47 free-electron masses binds it by roughly 0.015 eV.", "At a charge of +1, it has 3 Sc at 2.15 to 2.33 Å, where S had 4 Sc at 2.57 to 2.64 Å (of which 1 Sc is now 3.46 Å away), and lies 0.6 Å off the site.", "At a charge of −1 the extra electrons spread widely from each of the search's usual starting structures that settled in PBEsol, whose conduction band lies too low. So four distorted starting structures were relaxed again at a k-point where that band lies 0.41 eV higher. None gave a settled structure with those electrons localised in the gap. A DX centre isn't ruled out.", "F₂ is taken as no richer than at 1000 K and 1 bar, and all else is at 0 K. With the Fermi level less than 0.91 eV above the valence-band top its energy is below zero, so it would form until it had pushed the Fermi level back.", "Another form of this crystal is 4 meV per atom lower, so this one may be unstable to a distortion that this supercell can't hold."], "on_the_method": {"known_error": "Twenty donors' levels were 0.15 eV from measured ones on average, but the seven deeper than 0.1 eV were 0.4 off and the worst 1.4; formation energies were 0.5 eV off for Schottky and Frenkel pairs, nearly all in halides, and a like calculation of neutral oxygen vacancies was 0.8 eV off."}}, "run_times": {"this_property": ["Our DFT code, r²SCAN single point (10 atoms, 36 k-points): 8 s on 4 vCPUs (AMD EPYC).", "Our DFT code, HSE06 single point with band energies (10 atoms, 80 k-points, bands at 2 k-points): 86 s on 16 vCPUs (AMD EPYC).", "Our DFT code, r²SCAN single point with band energies (10 atoms, 100 k-points, bands at 4 k-points): 8 s on 4 vCPUs (AMD EPYC).", "Our DFT code, r²SCAN DFPT Γ-point phonons, permittivity and Born charges with their ground state (10 atoms, 80 k-points, further k-points of its own for the field's response): 44 s on 16 vCPUs (AMD EPYC).", "pydefect, finite-size charge corrections, 10 runs: 2 s each on 4 vCPUs (AMD EPYC), summing to 20 s.", "Its runs, timed or not, include those on the perfect crystal, and any on an element, but not those behind its hull of competing phases."]}}